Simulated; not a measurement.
{"formula": "Mg2NiIr5B2", "space_group": "P4/mbm", "property": "magnetic ground state among collinear orders", "method": {"name": "r²SCAN", "program": "dft", "known_error": "On metals of V to Ni other than oxides and halides in our tests, it told rightly whether a magnet has a net moment or is an antiferromagnet in 82 of 96, made strong magnets' net moments 14% too large on average, and gave moments to 13 of 22 that have no magnetic order. Its competing phases and elements may have used one too. Put on one zero, their energies agreed within 0.13 meV per atom in nine of ten, but about one magnetic run in fifty ended in another state."}, "notes": ["The moments are spins alone, and a site's is that within a sphere whose radius is about 0.4 of its atom's shortest bond.", "A label such as Ir2 counts that element's sites, in the structure's order.", "The values with spin–orbit coupling rest on a further run, with no atom moved and the spins started along c. All the others leave it out.", "r²SCAN can give a metal moments that are too large, or that the real one lacks, and can choose the wrong order."], "caution": "Some of these results are doubtful; see the notes after them.", "structure": {"cell": {"a": 9.326, "c": 2.904}, "sites": [["Mg", "4g", 0.1765, 0.6765, 0], ["Ni", "2a", 0, 0, 0], ["Ir", "2c", 0, 0.5, 0.5], ["Ir", "8j", 0.071, 0.2128, 0.5], ["B", "4g", 0.3729, 0.8729, 0]], "relaxed_in": "r²SCAN", "starting_structure": "a calculated one from the Materials Project"}, "values": {"magnetic_order": "antiferromagnetic", "kind_of_order_is_decided_in_this_method": false, "net_moment_μB_per_formula_unit": 0.0, "site_moments_μB": {"Ni": [0.83, -0.83], "Ir2": [0.1, -0.1, 0.08, -0.08]}, "with_spin_orbit": {"sizes_of_spin_moments_μB": {"Ni": 0.82}}, "without_it_on_the_same_k_points": {"sizes_of_spin_moments_μB": {"Ni": 0.84}}, "list_of_orders": [{"order": "the ground state's order (spins opposed in none of the Ni–Ni pairs at 2.91 Å and half at 6.59 Å)", "energy_meV_per_magnetic_atom": -4.1}, {"order": "parallel spins", "energy_meV_per_magnetic_atom": 0}, {"order": "spins opposed in none of the Ni–Ni pairs at 2.91 Å and all at 6.59 Å", "energy_meV_per_magnetic_atom": 6.5}, {"order": "spins opposed in all of the Ni–Ni pairs at 2.91 Å and all at 6.59 Å", "energy_meV_per_magnetic_atom": 42}]}, "ground_state": {"method": "r²SCAN", "program": "dft", "energy_above_hull_meV_per_atom": 0}, "notes_on_the_results": {"notes": ["By their coarse meshes of k-points, the list's energies can be several meV off.", "The magnetic order is undecided, since the lowest states are too close to rank with confidence. One of them has a net moment of 1.2 μB per formula unit, and the values are for another. Spins are parallel out to 5.81 Å, and opposed in half of the Ni–Ni pairs at 6.59 Å and in half at 7.21 Å. The spins form alternating (110) layers, 6.6 Å apart.", "This is the lowest state found from ten collinear starts. The list's distances and energies, per Ni, are from rougher runs with fewer k-points, on the structure relaxed from parallel spins. With the two compared states relaxed and with the full k-points, this state lies 0.6 meV per Ni below parallel spins. The list leaves out further states, from +49 up."]}}